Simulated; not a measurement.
{"formula": "Tl2Cr2USe6", "space_group": "C2/m", "property": "Bader charges", "method": {"name": "r²SCAN+rVV10, with Bader's analysis of the density", "program": "our DFT code", "known_error": "In our tests on over 100 crystals, our DFT code's and VASP's mean charges of an element differed by 0.01 e in the median, and by about 0.3 e at most, in perchlorates, where our DFT code's match a calculation with all the electrons."}, "notes": ["A Bader charge is not an oxidation state: in a salt it's usually smaller, and in an alloy it also counts how the atoms share the space.", "Our own script averages the atoms' charges, and gives any maximum of the density on a bond between two like atoms of a non-metal or metalloid to those atoms.", "The values leave out spin–orbit coupling.", "The remaining notes are on the crystal's structure and ground state.", "A partly filled 5f shell has several states in r²SCAN, and a calculation can end in one that is up to 0.1 eV per atom above the lowest, with another gap and another ranking of the magnetic orders.", "The ground state's moments on uranium are the spins alone, without the orbital moments that spin–orbit coupling brings. The real moments on uranium, and their order, may be quite different, or they may vanish.", "r²SCAN puts the filled 5f levels of uranium too high and the empty ones too low, so the real gap may be much wider than r²SCAN's.", "r²SCAN+rVV10 can choose the wrong magnetic order, or give one to a crystal that really has none."], "structure": {"cell": {"a": 6.538, "b": 11.518, "c": 8.007, "beta": 104.69}, "sites": [["Tl", "4g", 0, 0.1562, 0], ["Cr", "4h", 0, 0.3331, 0.5], ["U", "2c", 0, 0, 0.5], ["Se", "4i", 0.3055, 0, 0.3085], ["Se", "8j", 0.2383, 0.1806, 0.6914]], "relaxed_in": "r²SCAN+rVV10", "starting_structure": "a calculated one from the Alexandria database"}, "values": {"mean_charges_e": {"Tl": 0.59, "Cr": 1.24, "U": 1.95, "Se": -0.94}, "mean_basin_volumes_Å3": {"Tl": 31.0, "Cr": 11.0, "U": 20.2, "Se": 30.4}}, "ground_state": {"method": "r²SCAN+rVV10", "program": "our DFT code", "energy_above_hull_meV_per_atom": 29, "magnetic_order": "ferromagnetic"}, "run_times": {"this_property": ["Our DFT code, r²SCAN+rVV10 single point with Bader charges (11 atoms, 160 k-points, spin-polarised): 89 s on 16 vCPUs (Intel Xeon)."]}}